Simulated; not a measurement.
{"formula": "Ba2Cu3O4Cl2", "space_group": "I4/mmm", "property": "relaxed structure and ground state", "method": {"name": "HSEsol", "program": "dft", "in_general": "The crystal is relaxed with density functional theory in a plane-wave PAW code, using HSEsol, a hybrid of PBEsol with a quarter of exact exchange at short range, with spin. DFT starts from a learned potential's guess (PET-MAD or PET-OMat) where that lies near the starting structure, and from the starting structure too where the guess goes far. A few collinear magnetic orders are tried wherever a moment survives, and the relaxation keeps the starting symmetry unless such an order lowers it. All this is at 0 K, for perfectly ordered crystals, without zero-point energy, spin–orbit coupling, a Hubbard U or long-range dispersion forces. Here r²SCAN relaxes each crystal first and searches its magnetic orders. HSEsol then relaxes it again on a coarser k-mesh, and its energy is corrected to the usual mesh by the change that r²SCAN shows between the two. In HSE06, where we tested it, that leaves an error of about 2 meV per atom in an insulator, and up to 20 in a metal. Where both functionals give a crystal no moments and a gap of over 0.15 eV, and r²SCAN shows that the coarser mesh displaces its structure, that is corrected in the same way.", "caveats": ["HSEsol keeps HSE06's screening length, which HSE06's authors chose partly by its agreement with 13 solids' measured band gaps, and this crystal may have been among them."]}, "caution": "Some of these results are doubtful; see the notes after them.", "values": {"volume_Å3_per_atom": 18.73, "density_g_per_cm3": 4.84, "formation_energy_eV_per_atom": -1.721, "band_gap_eV": 1.96, "least_direct_gap_eV": 3.14, "magnetic_order": "ferrimagnetic", "net_spin_moment_μB_per_formula_unit": 1.0, "largest_atomic_spin_moment_μB": 0.71}, "structure": {"cell": {"a": 5.455, "c": 13.849}, "sites": [["Ba", "4e", 0, 0, 0.3626], ["Cu", "2a", 0, 0, 0], ["Cu", "4c", 0, 0.5, 0], ["O", "8h", 0.2479, 0.2479, 0], ["Cl", "4d", 0, 0.5, 0.25]], "relaxed_in": "HSEsol", "starting_structure": "a measured one from the Crystallography Open Database", "before_relaxation": {"space_group": "I4/mmm", "cell": {"a": 5.517, "c": 13.808}, "sites": [["Ba", "4e", 0, 0, 0.36], ["Cu", "2a", 0, 0, 0], ["Cu", "4c", 0, 0.5, 0], ["O", "8h", 0.25, 0.25, 0], ["Cl", "4d", 0, 0.5, 0.25]]}}, "measured": ["Measured at an unlisted temperature: a = 5.517 Å and c = 13.808 Å (Kipka and Müller-Buschbaum, Zeitschrift für anorganische und allgemeine Chemie, 1976; COD 2002172). The relaxed volume is 1.9% smaller. In the measured cell, the relaxed fractional coordinates put every atom within 0.04 Å of its measured place."], "notes_on_the_results": {"notes": ["Relaxed Ba₂Cu₃O₄Cl₂: space group I4/mmm, 11 atoms in the primitive cell, 18.73 Å³ per atom, 4.84 g/cm³", "Neighbours: Ba has 4 O at 2.72 Å and 4 Cl at 3.14 Å. Cu1 has 4 O at 1.91 Å [CuO₄ square]. Cu2 has 4 O at 1.93 Å [CuO₄ square]. O has 3 Cu (1 at 1.91 and 2 at 1.93 Å) and 2 Ba at 2.72 Å. Cl has 4 Ba at 3.14 Å. The shortest Cu–Cu distance is 2.73 Å, Ba–Cu 3.33 Å and Ba–Ba 3.81 Å.", "Formation energy: −1.721 eV per atom, from bcc Ba (space group Im-3m), fcc Cu (space group Fm-3m), O₂ molecules and Cl₂ molecules.", "Magnetism: undecided, since the lowest states are too close to rank with confidence. One has opposed spins and no net moment, and the results here are for another, which is ferrimagnetic, with a net moment of 1.00 μB per formula unit (μ₀M = 0.057 T). That doubt is from r²SCAN's search. Spins are opposed in half of the Cu1–Cu2 pairs at 2.73 Å and in all of the Cu2–Cu2 pairs at 3.86 Å. The pairs that O bridges at over 140° are Cu–O–Cu at 3.86 Å (179°), all opposed. The moments within atomic spheres, whose radii are about 0.4 of each atom's shortest bond and so grow with it, are Cu1 0.71, Cu2 ±0.66, O 0.07 μB. r²SCAN searched the magnetic orders from 13 collinear starts, and its best with opposed spins was then relaxed in HSEsol, as were parallel spins. In HSEsol it lies 905 meV per magnetic atom below them. Only one of the two has a gap, so they may differ in the state of their orbitals and not just in the coupling of their spins. Their moments differ in size, with 0.13 μB on an atom of Cu for parallel spins and 0.66 for opposed, so they may differ in their spin state too. So that difference isn't given as the energy between orders. In r²SCAN itself, the best order with opposed spins lies 44 meV per Cu below parallel spins.", "r²SCAN had relaxed the crystal to 19.42 Å³ per atom.", "The first relaxation, in r²SCAN, ended with no gap, so HSEsol was also started from the starting structure. That start ended within 4 meV per atom of the first, which is too near to rank them on these k-meshes. The first one's result is given.", "Band gap (HSEsol): 1.96 eV, indirect, from the zone-boundary point k = (0, 0, 1) to a point near k = (0.5, 0.5, 0.5). Both edges belong to the majority spin. The least direct gap within one spin is 3.14 eV, at the zone-boundary point k = (0.5, 0, 0.5). That is from a start with the d or f orbitals filled another way. From the usual start a spin shrank or turned over, and the run ended within 1 meV per atom of it, with no atom moved. Here k is in the reciprocal axes of the conventional cell. On this structure r²SCAN has no gap."]}, "run_times": {"this_calculation": ["r²SCAN single point, 26 runs: from 6 s (11 atoms, 100 k-points, light settings) to 71 s (11 atoms, 75 k-points, spin-polarised) on 4 vCPUs, summing to 12 min.", "r²SCAN single point, 19 runs (spin-polarised): from 8 s (22 atoms, 64 k-points, light settings) to 60 s (22 atoms, 256 k-points) on 16 vCPUs, summing to 6.3 min.", "r²SCAN relaxation, 3 runs (spin-polarised): from 13 s (11 atoms, 200 k-points, 6 steps) to 28 s (22 atoms, 100 k-points, 5 steps) on 16 vCPUs, summing to 58 s.", "r²SCAN+U single point, 24 runs: from 6 s (11 atoms, 32 k-points, spin-polarised, light settings) to 2.8 min (22 atoms, 64 k-points, spin-polarised, light settings) on 4 vCPUs, summing to 21 min.", "r²SCAN+U single point, 9 runs (spin-polarised): from 11 s (11 atoms, 512 k-points) to 42 s (11 atoms, 400 k-points) on 16 vCPUs, summing to 3.5 min.", "r²SCAN+U search for the lowest filling of the orbitals, 4 runs (11 atoms, 16 k-points, spin-polarised, light settings): 20 s to 3.3 min each on 4 vCPUs, summing to 5.0 min.", "HSEsol single point, 8 runs (11 atoms, 75 k-points, spin-polarised): 93 s to 7.3 min each on 16 vCPUs, summing to 26 min.", "PBEsol+U single point, 10 runs (11 atoms, 16 k-points, spin-polarised): 10 to 20 s each on 4 vCPUs (Intel Xeon), summing to 2.4 min.", "PBEsol+U search for the lowest filling of the orbitals, 5 runs (11 atoms, 16 k-points, spin-polarised, light settings): 20 s to 5.9 min each on 4 vCPUs (Intel Xeon), summing to 12 min.", "HSEsol relaxation, 5 runs (11 atoms, 75 k-points, spin-polarised): from 5.8 min (7 steps) to 16 min (5 steps) on 16 vCPUs, summing to 52 min.", "r²SCAN single point with band energies, 4 runs (11 atoms, 480 k-points, spin-polarised): from 14 s (bands at 20 k-points) to 42 s (bands at 184 k-points) on 16 vCPUs, summing to 1.7 min.", "HSEsol single point with band energies, 2 runs (11 atoms, 75 k-points, spin-polarised): 2.7 min (bands at 5 k-points) and 6.6 min (bands at 4 k-points) on 16 vCPUs.", "Together these used 30 vCPU-hours."]}}